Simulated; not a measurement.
{"formula": "Sr2ScNbO6", "space_group": "C2/m", "property": "phonon spectrum", "method": {"name": "harmonic phonons by finite displacements in r²SCAN", "program": "Our DFT code for the forces and phonopy 4.13 for the interpolation, with our own scripts for the force constants and sums", "known_error": "In our tests of r²SCAN, 11 of 136 crystals with a measured structure had an imaginary mode, and in 7 crystals whose lowest mode was at 20i to 73i cm⁻¹, VASP's lay within 9 cm⁻¹ of it."}, "notes": ["The force constants are from frozen waves at 6 distinct wavevectors, on a superlattice that is at least 11 Å across.", "The LO–TO splitting is from Born charges and ε∞ found by perturbation theory in our DFT code with r²SCAN.", "The zone's boundary is listed only where a wave doubles the cell.", "The dispersion's lines are in the reciprocal axes of the conventional cell, and run from Γ up to the wave that doubles the primitive cell. A point with * is interpolated, which is least sure for the lowest branches, and can make a real mode imaginary. At ζ = 0 the longitudinal modes have their shift for that direction. A mode with * that lies below the lowest calculated one may be the interpolation's own error.", "A negative frequency is an imaginary one.", "Wavevectors q are in the reciprocal axes of the conventional cell.", "The remaining notes are on the crystal's structure and ground state.", "In a wide-gap oxide of Ti, V, Nb, Ta, Mo or W, the gap in r²SCAN is typically 0 to 15% below the measured edge of absorption, by our tests."], "caution": "Some of these results are doubtful; see the notes after them.", "values": {"has_imaginary_modes": true, "most_imaginary_frequency_cm-1": -54, "most_imaginary_at": "q = (1, 0, 0)", "highest_frequency_cm-1": 821, "optical_frequencies_at_gamma_cm-1": [63, 69, 110, 130, 132, 137, 144, 168, 209, 218, 224, 228, 235, 242, 290, 362, 368, 372, 403, 415, 431, 529, 530, 548, 548, 552, 819], "frequencies_at_zone_boundary_cm-1": {"q = (1, 0, 0)": [-54, 83, 86, 114, 124, 137, 138, 149, 155, 164, 209, 237, 241, 242, 251, 287, 290, 294, 330, 366, 409, 426, 450, 461, 518, 527, 546, 556, 729, 799], "q = (0, 0, 1/2)": [68, 86, 91, 97, 108, 114, 130, 148, 179, 189, 189, 209, 227, 271, 293, 303, 311, 325, 338, 341, 369, 381, 447, 475, 520, 527, 554, 561, 769, 804], "q = (1, 0, 1/2)": [75, 78, 89, 103, 106, 118, 122, 155, 175, 179, 189, 221, 230, 280, 292, 297, 312, 320, 331, 349, 368, 387, 454, 470, 520, 523, 556, 558, 772, 803], "q = (1/2, 1/2, 0)": [75, 83, 95, 105, 113, 124, 149, 150, 182, 186, 215, 227, 250, 267, 284, 295, 300, 313, 342, 362, 373, 397, 428, 455, 518, 531, 554, 567, 769, 801], "q = (1/2, 1/2, 1/2)": [86, 93, 97, 102, 105, 122, 138, 142, 163, 176, 215, 219, 235, 265, 265, 269, 270, 304, 342, 351, 411, 413, 450, 468, 521, 525, 539, 557, 737, 795]}, "dispersion_cm-1": {"(ζ, 0, 0)": {"ζ = 0": [0, 0, 0, 63, 69, 110, 130, 132, 144, 160, 168, 209, 218, 228, 235, 242, 289, 357, 362, 368, 403, 415, 431, 431, 529, 548, 548, 551, 743, 819], "ζ = 1/2*": [-51, 82, 97, 114, 115, 115, 140, 141, 145, 169, 192, 227, 241, 245, 247, 264, 288, 316, 350, 360, 412, 431, 434, 451, 531, 539, 556, 563, 751, 818], "ζ = 3/4*": [-56, 88, 91, 112, 121, 130, 145, 148, 161, 183, 194, 235, 238, 249, 250, 273, 280, 310, 336, 362, 411, 429, 445, 461, 523, 531, 547, 561, 740, 806], "ζ = 1": [-54, 83, 86, 114, 124, 137, 138, 149, 155, 164, 209, 237, 241, 242, 251, 287, 290, 294, 330, 366, 409, 426, 450, 461, 518, 527, 546, 556, 729, 799]}, "(0, ζ, 0)": {"ζ = 0": [0, 0, 0, 63, 69, 130, 132, 137, 144, 150, 168, 209, 218, 224, 235, 235, 290, 361, 368, 373, 403, 413, 415, 431, 530, 548, 548, 552, 745, 819], "ζ = 1/2*": [71, 79, 97, 109, 118, 135, 140, 152, 172, 175, 190, 235, 252, 264, 264, 276, 304, 311, 318, 360, 375, 404, 447, 448, 515, 528, 537, 562, 755, 794], "ζ = 1": [-54, 83, 86, 114, 124, 137, 138, 149, 155, 164, 209, 237, 241, 242, 251, 287, 290, 294, 330, 366, 409, 426, 450, 461, 518, 527, 546, 556, 729, 799]}, "(0, 0, ζ)": {"ζ = 0": [0, 0, 0, 63, 69, 110, 130, 132, 142, 144, 175, 209, 218, 226, 228, 242, 289, 356, 362, 372, 403, 415, 431, 441, 529, 541, 548, 548, 750, 819], "ζ = 1/4*": [42, 66, 91, 106, 116, 119, 127, 129, 141, 159, 168, 204, 218, 244, 260, 279, 304, 338, 342, 350, 397, 408, 438, 460, 525, 529, 551, 559, 755, 817], "ζ = 1/2": [68, 86, 91, 97, 108, 114, 130, 148, 179, 189, 189, 209, 227, 271, 293, 303, 311, 325, 338, 341, 369, 381, 447, 475, 520, 527, 554, 561, 769, 804]}}, "density_of_states": {"bin_width_cm-1": 50, "percent_of_modes": [1, 10, 13, 11, 9, 11, 8, 7, 4, 5, 9, 4, 0, 0, 1, 4, 2], "percent_imaginary": 0.2}, "mean_frequency_cm-1": null, "zero_point_energy_meV_per_atom": null, "vibrational_entropy_J_per_K_mol_atoms": null, "isochoric_heat_capacity_J_per_K_mol_atoms": null}, "structure": {"cell": {"a": 9.852, "b": 5.699, "c": 5.731, "beta": 125.46}, "sites": [["Sr", "4i", 0.2498, 0, 0.7438], ["Sc", "2a", 0, 0, 0], ["Nb", "2d", 0, 0.5, 0.5], ["O", "4i", 0.2569, 0, 0.1907], ["O", "8j", 0.0355, 0.2555, 0.2926]], "relaxed_in": "r²SCAN", "starting_structure": "a calculated one from the Open Quantum Materials Database"}, "ground_state": {"method": "r²SCAN", "program": "our DFT code", "energy_above_hull_meV_per_atom": 0, "magnetic_order": "none"}, "notes_on_the_results": {"notes": ["There are imaginary modes at 1 of the 6 wavevectors that were calculated. The lowest calculated mode is 54i cm⁻¹ at the zone-boundary point q = (1, 0, 0). It has 59% of its kinetic energy on O and 41% on Sr. O moves furthest. So the crystal would distort at 0 K, unless zero-point motion prevents it. Heat can make such a structure stable, which harmonic phonons can't show.", "The optical frequencies at Γ are without the shift of the longitudinal modes, which takes none above the highest.", "The sums over the modes don't count as values, since they need every mode to be real. With every imaginary mode, which is 0.2% of all, taken as a real one of the same size, the sums over the zone give a mean frequency of 313 cm⁻¹, a zero-point energy of 58.2 meV per atom, and at 298 K an entropy of 22.6 and a heat capacity of 20.1 J/(K·mol of atoms). The lowest gap in the spectrum runs from 475 to 509 cm⁻¹."]}, "run_times": {"this_property": ["Our DFT code, r²SCAN single point, 23 runs (10 atoms, 128 k-points): 18 to 31 s each on 4 vCPUs (AMD EPYC), summing to 11 min.", "Our DFT code, r²SCAN single point, 62 runs (20 atoms, 64 k-points): 9 to 15 s each on 16 vCPUs, summing to 11 min.", "Our DFT code, r²SCAN DFPT permittivity and Born charges with their ground state (10 atoms, 4×4×4 k-mesh, further k-points of its own for the field's response): 11 s on 16 vCPUs (AMD EPYC).", "phonopy, phonon spectrum and thermal properties from given force constants (10 atoms): 5 s on 4 vCPUs (AMD EPYC).", "phonopy, phonon density of states from given force constants (10 atoms): 3 s on 4 vCPUs (AMD EPYC).", "phonopy, phonon dispersion from given force constants (10 atoms): 2 s on 4 vCPUs (AMD EPYC).", "Together these used 3.8 vCPU-hours."]}}